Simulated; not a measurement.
{"formula": "MgGe(PO4)2", "space_group": "C2/m", "property": "effective masses", "method": {"name": "r²SCAN without spin–orbit coupling or phonons, as the bare bands' conductivity masses, averaged over each edge's carriers at 300 K", "program": "The DFT code and BoltzTraP2 26.3.1", "known_error": "In our tests against HSE06 with spin–orbit coupling, r²SCAN's mean masses were 8% off for the electrons of 12 semiconductors and 13% off for the holes of nine, which were mostly too light."}, "notes": ["A carrier's mass is the harmonic mean over directions.", "The distance to the next band is the least at one k-point, among the states within 0.1 eV of the edge.", "Coordinates of k are in the reciprocal axes of the conventional cell.", "The remaining notes are on the crystal's structure and ground state.", "The gap in r²SCAN is typically 20 to 30% too narrow, by our tests."], "values": {"electron_mass_mₑ": 0.6, "electron_masses_by_direction_mₑ": {"along b": 0.45, "at 15° from c": 0.71, "at 15° from the normal to the bc plane": 0.75}, "electron_density_of_states_mass_mₑ": 0.6, "effective_density_of_conduction_states_at_300_K_per_cm3": 1.2e+19, "conduction_bottom_at": "Γ", "distance_to_the_next_conduction_band_eV": 3.4, "hole_mass_mₑ": 2.2, "hole_masses_by_direction_mₑ": {"along b": 1.1, "at 19° from [101]": 2.5, "at 9° from [10−1]": 12}, "hole_density_of_states_mass_mₑ": 3.7, "effective_density_of_valence_states_at_300_K_per_cm3": 1.8e+20, "valence_top_at": "zone-boundary point k = (1, 0, 0)", "distance_to_the_next_valence_band_eV": 0.51}, "structure": {"cell": {"a": 7.677, "b": 5.141, "c": 6.363, "beta": 91.11}, "sites": [["Mg", "2a", 0, 0, 0], ["Ge", "2c", 0, 0, 0.5], ["P", "4i", 0.3489, 0, 0.2656], ["O", "4i", 0.2349, 0, 0.4608], ["O", "4i", 0.2527, 0, 0.0609], ["O", "8j", 0.0312, 0.2522, 0.7204]], "relaxed_in": "r²SCAN", "starting_structure": "a calculated one, made by putting other elements into a structure from the Materials Project or the Crystallography Open Database and relaxing it with the learned potential PET-OMat"}, "ground_state": {"method": "r²SCAN", "program": "dft", "energy_above_hull_meV_per_atom": 29, "magnetic_order": "none"}, "run_times": {"this_property": ["r²SCAN single point with band energies (12 atoms, 75 k-points, bands at 116 k-points): 21 s on 4 vCPUs (AMD EPYC).", "r²SCAN single point with band energies, 4 runs (12 atoms, 75 k-points): from 7 s to 9 s (both of those: bands at 320 k-points) on 16 vCPUs (AMD EPYC), summing to 32 s.", "BoltzTraP2, band interpolation and Boltzmann transport (12 atoms, 2 bands, 633 irreducible k-points): 8 s on 4 vCPUs (Intel Xeon).", "Together these used 10 vCPU-minutes."]}}